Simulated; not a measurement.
{"formula": "Ti3N2S", "space_group": "P6_3/mmc", "property": "relaxed structure and formation energy", "method": {"name": "r²SCAN", "program": "dft", "known_error": "On compounds other than oxides and halides in our tests, it missed measured formation enthalpies by 0.06 eV per atom and volumes by 1.6% on average. Its competing phases and elements may have used any of our builds. Put on one zero, their energies agreed within 0.13 meV per atom in nine of ten, but about one magnetic run in fifty ended in another state."}, "notes": ["A learned potential took the relaxation's first steps, and DFT finished it. No distortion of lower symmetry was looked for, except any that an order of spins or orbitals brings, so the crystal may be unstable against one.", "The hull is built from a list of measured and predicted phases of these elements, in the same method. Most of those were relaxed by a learned potential and then loosely by DFT, which in a few left the potential's cell as it was.", "In our tests the cohesive energies of 22 transition metals missed by 0.4 eV per atom on average, and a compound carries its elements' errors in proportion.", "The states at the Fermi level are averaged over about 0.1 eV.", "A label such as Ti1 counts that element's sites, in the structure's order.", "The formation energy is relative to ω-Ti (lower in r²SCAN than its usual form), N₂ molecules and orthorhombic S₈.", "Our list of phases has no other structure of this formula, so none was compared."], "values": {"formation_energy_eV_per_atom": -1.768, "energy_above_hull_meV_per_atom": 77, "cohesive_energy_eV_per_atom": 6.2, "band_gap_eV": 0.0, "states_at_fermi_level_per_eV_per_atom": 0.33, "unenhanced_sommerfeld_coefficient_mJ_per_K2_per_mol_of_atoms": 0.78, "density_g_per_cm3": 5.08, "volume_Å3_per_atom": 11.1, "magnetic_order": "none", "dimensions_of_bonding": 3, "is_polar": false, "nearest_neighbours_Å": {"Ti–N": 2.12, "Ti–S": 2.46}, "neighbours": {"Ti1": "6 N at 2.14 Å and 12 Ti (6 at 2.95 and 6 at 3.08 Å) [TiN₆ octahedron]", "Ti2": "3 N at 2.12 Å, 3 S at 2.46 Å and 10 Ti (3 at 2.95, 6 at 3.08 and 1 at 3.40 Å) [TiN₃S₃ octahedron, angles 78 to 94°]", "N": "6 Ti (3 at 2.12 and 3 at 2.14 Å)", "S": "6 Ti at 2.46 Å"}, "lowest_mixture_of_other_formulas": [{"formula": "TiN", "space_group": "Fm-3m", "share_of_atoms": 0.667, "formation_energy_eV_per_atom": -1.943, "structure_is_from": "the Materials Project"}, {"formula": "TiS", "space_group": "P-6m2", "share_of_atoms": 0.333, "formation_energy_eV_per_atom": -1.651, "structure_is_from": "the Materials Project"}], "energy_above_that_mixture_meV_per_atom": 77}, "structure": {"cell": {"a": 3.08, "c": 16.216}, "sites": [["Ti", "2a", 0, 0, 0], ["Ti", "4f", "1/3", "2/3", 0.1452], ["N", "4f", "1/3", "2/3", 0.5738], ["S", "2b", 0, 0, 0.25]], "relaxed_in": "r²SCAN", "before_relaxation": {"source": "a calculated one from the Open Quantum Materials Database", "space_group": "P6_3/mmc", "cell": {"a": 3.077, "c": 16.288}, "sites": [["Ti", "2a", 0, 0, 0], ["Ti", "4f", "1/3", "2/3", 0.145], ["N", "4f", "1/3", "2/3", 0.5739], ["S", "2b", 0, 0, 0.25]]}}, "notes_on_the_results": {"notes": ["Through its 6 N, Ti1 shares edges with 12 Ti, and corners with 6 Ti (Ti–N–Ti 179°). Through its 3 N and 3 S, Ti2 shares a face with 1 Ti, edges with 9 Ti, and corners with 9 Ti (Ti–N/S–Ti 138 to 179°).", "No lower state came from starting with parallel or opposed spins."]}, "run_times": {"relaxation_and_ground_state": ["The learned potential PET-MAD, first guess at the structure, which DFT may not use (12 atoms): 11 s on 4 vCPUs (Intel Xeon).", "r²SCAN single point, 9 runs (12 atoms): from 7 s (432 k-points, light settings) to 14 s (432 k-points, spin-polarised, light settings) on 4 vCPUs (AMD EPYC), summing to 1.7 min.", "r²SCAN single point, 2 runs (24 atoms, 216 k-points, spin-polarised, light settings): 17 to 18 s each on 16 vCPUs (AMD EPYC).", "r²SCAN relaxation (12 atoms, 432 k-points, 7 steps): 9 s on 16 vCPUs (AMD EPYC).", "r²SCAN single point with band energies (12 atoms, 507 k-points, bands at 153 k-points): 8 s on 16 vCPUs (AMD EPYC).", "Together these used 21 vCPU-minutes."]}}